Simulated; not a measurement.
{"fragment": "CHCOH", "formula": "C2H2O", "face": "Rh(100)", "about": "Part of a network of reactions for the thermal atomic layer deposition of Rh on itself. The slab was cut from the crystal at rev-vdW-DF2's lattice (a = 3.811 Å), and is 7.6 Å thick, with its lowest 60% of atoms held. In rev-vdW-DF2 its surface energy is 14% above that of the lowest face that was tried, (111). In rev-vdW-DF2's tests of this slab with Cl, CO and an adatom, a finer k-mesh than the energies' moved an energy of adsorption by up to 0.01 eV (0.6%), a wider cell (where the site was the same) by 0.007 eV (0.4%), and more held layers by 0.02 eV (1.1%), where the percentages are of those energies' mean size.", "method": "Plane-wave PAW DFT. rev-vdW-DF2 made the structures and vibrations, from starts that learned potentials proposed, and r²SCAN+rVV10, optB88-vdW and RPBE are single points on those structures. optB88-vdW is close kin to rev-vdW-DF2, so their agreement shows little, and RPBE has no dispersion, so it binds large fragments too weakly. A star marks what is adsorbed. Each fragment is alone in its cell on a clean face, where a film that grows is crowded and rough. Energies are electronic, with no zero-point energy unless they say so. The slab is Rh80, with its lowest 48 atoms held, in a cell of 1.16 nm² by 22.5 Å, with a dipole correction. Its k-mesh is 2×2 shifted for structures and 3×3 for energies, which are extrapolated from a Gaussian smearing of 0.2 eV. Each energy had a search for lower electronic states. rev-vdW-DF2's also tested for a magnet, and the other methods have spin only where it found one. Free molecules and solids were relaxed in rev-vdW-DF2 too, in cells and meshes of their own, and each method has one cutoff for them and the slab. Atoms count as bonded within 1.22 times the sum of their covalent radii plus 0.1 Å, and hollows of different stacking aren't told apart. Wavenumbers are with the slab held still, so by the reduced mass the stretch of a bond to one of its atoms is too low, by up to about half where that atom is much the lighter.", "search": "The learned potential PET-MAD relaxed 112 starts, which were made by docking it at random sites. It then tried 64 changes to the lowest. Another learned potential relaxed 144 more starts. DFT relaxed 3 of the proposed structures.", "known_errors": ["Against 9 binding energies of H, O and small molecules on Ru, Rh and Ir, derived from measurements, the mean absolute error was 0.33 eV (29% of the mean size) in rev-vdW-DF2, 0.49 (43%) in r²SCAN+rVV10, 0.33 (29%) in optB88-vdW and 0.29 (25%) in RPBE. In rev-vdW-DF2, all of them were too strong. RPBE's error is mostly that of NH₃ and two alkanes, which it binds too weakly or not at all. In rev-vdW-DF2, 7 differences between them of over 0.2 eV (0.61 on average) were 25% off, and 100% had the right sign. So rev-vdW-DF2 missed our pass mark (0.2 eV and 25%, with differences under 50% off and 85% right in sign). Trends between faces are barely tested. No measured case had a halogen, a precursor or a large ligand, or was on Mo or a compound.", "A random 75 early fragments were searched again, about three times as hard and from another seed. In rev-vdW-DF2 that found a state over 0.1 eV lower (3% of a mean formation energy) in 6 of them, by at most 0.8 eV. The larger ones among them had had about 50 to 65 starts on PET-MAD, where later ones have 112."], "adsorption_energy_eV": {"reaction": "CHCOH(g) → CHCOH*", "rev-vdW-DF2": -4.0, "r²SCAN+rVV10": -4.36, "optB88-vdW": -3.88, "RPBE": -3.09, "range": "1.27 eV, 33% of their mean size (0.48 eV without RPBE)", "signs": "agree"}, "formation_energy_eV": {"reaction": "2 CH4(g) + H2O(g) → CHCOH* + 4 H2(g)", "rev-vdW-DF2": 1.5, "r²SCAN+rVV10": 1.63, "optB88-vdW": 1.55, "RPBE": 2.55, "range": "1.05 eV, 58% of their mean size (0.13 eV without RPBE)", "signs": "agree"}, "desorption": {"about": "Whole, by detailed balance with an ideal gas, assuming that every collision sticks with no barrier, on 15 sites a nm². It may react sooner. The adsorbate's atoms vibrate harmonically on a rigid slab, with imaginary modes and those under 50 cm⁻¹ raised to that, which understates the entropy of what is loosely bound.", "°C": [200, 300, 400], "rev-vdW-DF2_zero_point_change_on_adsorbing_eV": 0.07, "free_energy_of_adsorption_at_10_Pa_eV": {"rev-vdW-DF2": [-2.62, -2.34, -2.06], "r²SCAN+rVV10": [-2.98, -2.7, -2.42], "optB88-vdW": [-2.5, -2.22, -1.94], "RPBE": [-1.71, -1.43, -1.15]}, "log10_rate_constant_per_s": {"rev-vdW-DF2": [-23.8, -16.5, -11.4], "r²SCAN+rVV10": [-27.6, -19.7, -14.1], "optB88-vdW": [-22.5, -15.5, -10.5], "RPBE": [-14.1, -8.5, -4.6], "range": [13.5, 11.2, 9.5], "range_without_RPBE": [5.1, 4.2, 3.6]}}, "in_rev-vdW-DF2": {"bonded": "C to 2 Rh (×2)", "bonds_to_the_slab_Å": {"C1–Rh(s)": [2.06, 2.06], "C3–Rh(s)": [2.08, 2.08]}, "own_bonds_Å": {"C1–H2": 1.1, "C1–C3": 1.43, "C3–O4": 1.36, "O4–H5": 0.98}, "bader_charge_e": -0.27, "bader_charges_e": {"C1": -0.22, "H2": 0.07, "C3": 0.37, "O4": -1.05, "H5": 0.56}, "work_function_eV": {"clean": 5.37, "with_it": 5.25}, "d_band_centre_of_the_bonded_atoms_when_clean_eV": -1.7, "largest_move_of_a_slab_atom_Å": 0.08, "wavenumbers_cm-1": "129 159 258 323 341 399 504 632 739 1000 1028 1179 1313 2960 3550", "structure_Å": "C1 0.00 0.00 1.51; H2 0.00 -0.55 2.46; C3 0.00 1.43 1.52; O4 0.00 2.06 2.73; H5 0.00 3.02 2.57; Rh(s) -1.33 -0.65 0.07; Rh(s) 1.33 -0.65 0.07; Rh(s) -1.34 2.06 0.06; Rh(s) 1.34 2.06 0.06"}, "run_times": ["a search for a fragment's poses with the learned potential PET-MAD (85 atoms): 684 s on 16 vCPUs (Intel Xeon).", "relaxations with a learned potential, and not DFT (85 atoms): 16 s on one shared H100.", "rev-vdW-DF2 relaxation of a slab, 4 runs (80 to 85 atoms): 67 to 349 s each on 16 vCPUs (AMD EPYC, Intel Xeon).", "rev-vdW-DF2 single point on a slab, with a search for lower electronic states, 3 runs (80 to 85 atoms): 26 to 831 s each on 16 vCPUs (AMD EPYC, Intel Xeon).", "r²SCAN+rVV10 single point on a slab, with a search for lower electronic states, 2 runs (80 to 85 atoms): 309 to 488 s each on 16 vCPUs (Intel Xeon).", "optB88-vdW single point on a slab, with a search for lower electronic states, 2 runs (80 to 85 atoms): 64 to 98 s each on 16 vCPUs (AMD EPYC, Intel Xeon).", "RPBE single point on a slab, with a search for lower electronic states, 2 runs (80 to 85 atoms): 41 to 63 s each on 16 vCPUs (AMD EPYC, Intel Xeon).", "rev-vdW-DF2 force constants of an adsorbate by finite differences in the DFT code (85 atoms): 534 s on 16 vCPUs (AMD EPYC)."]}